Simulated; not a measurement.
{"formula": "CaMnB4", "space_group": "Pbam", "property": "electric field gradients and quadrupole couplings", "method": {"name": "r²SCAN", "program": "dft", "known_error": "In our tests on 74 crystals, none a known magnet or with a U, 83 quadrupole couplings lay typically 10% from the measured ones, but small ones can be far off, and in four salts with nearly degenerate d orbitals Fe's Mössbauer splittings were mostly 1.6 to 3 times too large."}, "notes": ["The gradients are for atoms at rest. Vzz is the tensor's principal value of largest size. A coupling is the size of eQVzz/h, for the isotope's tabulated quadrupole moment Q (Stone, IAEA, INDC(NDS)-0833, 2021). A site's number counts its element's sites in the structure's order.", "The gradients are those of the magnetic state, whose order, uneven filling of the orbitals or slight distortion can give a site a gradient or an asymmetry that the structure's symmetry forbids. Where it makes a site's atoms differ, the largest is given. An NQR line leaves out the hyperfine field of that order, which would split it.", "The remaining notes are on the crystal's structure and ground state.", "r²SCAN can give a metal moments that are too large, or that the real one lacks, and can choose the wrong order."], "caution": "Some of these results are doubtful; see the notes after them.", "structure": {"cell": {"a": 5.965, "b": 11.544, "c": 3.368}, "sites": [["Ca", "4g", 0.1243, 0.1515, 0], ["Mn", "4g", 0.1291, 0.4149, 0], ["B", "4h", 0.0257, 0.69, 0.5], ["B", "4h", 0.1128, 0.5463, 0.5], ["B", "4h", 0.1389, 0.9682, 0.5], ["B", "4h", 0.2194, 0.8164, 0.5]], "relaxed_in": "r²SCAN", "starting_structure": "a calculated one from the Alexandria database"}, "values": {"sites": {"Ca": {"Vzz_1e21_V_per_m2": -0.78, "asymmetry": 0.99, "isotope": "43Ca", "quadrupole_coupling_size_MHz": 0.773, "highest_NQR_line_MHz": 0.148}, "Mn": {"Vzz_1e21_V_per_m2": 3.89, "asymmetry": 0.21, "isotope": "55Mn", "quadrupole_coupling_size_MHz": 31.1, "highest_NQR_line_MHz": 9.24}, "B1": {"Vzz_1e21_V_per_m2": 0.84, "asymmetry": 0.51, "Vzz_axis": "along c", "isotope": "11B", "quadrupole_coupling_size_MHz": 0.82, "highest_NQR_line_MHz": 0.427}, "B2": {"Vzz_1e21_V_per_m2": 0.95, "asymmetry": 0.06, "Vzz_axis": "along c", "isotope": "11B", "quadrupole_coupling_size_MHz": 0.93, "highest_NQR_line_MHz": 0.465}, "B3": {"Vzz_1e21_V_per_m2": 0.9, "asymmetry": 0.5, "Vzz_axis": "along c", "isotope": "11B", "quadrupole_coupling_size_MHz": 0.88, "highest_NQR_line_MHz": 0.458}, "B4": {"Vzz_1e21_V_per_m2": -0.39, "asymmetry": 0.95, "Vzz_axis": "towards a neighbouring B", "isotope": "11B", "quadrupole_coupling_size_MHz": 0.385, "highest_NQR_line_MHz": 0.22}}}, "ground_state": {"method": "r²SCAN", "program": "dft", "energy_above_hull_meV_per_atom": 10, "magnetic_order": "antiferromagnetic"}, "notes_on_the_results": {"notes": ["By Löwdin's projections, B1's p orbital along the axis of Vzz holds 0.84 electrons, and the two across it 0.87 each on average; B2's p orbital along the axis of Vzz holds 0.90 electrons, and the two across it 0.89 each on average; B3's p orbital along the axis of Vzz holds 0.84 electrons, and the two across it 0.87 each on average. These counts move charge from anions to cations, so they compare only between sites with like neighbours, and to about 0.03 electron. In our tests an imbalance of under 0.2 electron followed the gradient poorly.", "At Ca and Mn, a coarser mesh of k-points may change the gradient by up to a quarter, or by 0.04 × 10²¹ V/m² where it is small.", "Where the asymmetry is near 1, Vzz's sign and axis say little."]}, "run_times": {"this_property": ["r²SCAN single point with electric field gradients, 2 runs (24 atoms, spin-polarised): 57 s (784 k-points) and 62 s (360 k-points) on 16 vCPUs.", "r²SCAN single point (24 atoms, 360 k-points, spin-polarised): 38 s on 16 vCPUs (AMD EPYC).", "Together these used 42 vCPU-minutes."]}}